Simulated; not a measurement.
{"material": "Pt on ZnO(000-1)", "family": "contacts to zinc oxide and gallium oxide", "design": {"semiconductor": "ZnO", "face": "(000-1)", "contact": "Pt"}, "name": "Pt on ZnO(000-1)", "semiconductor": "ZnO", "semiconductor_face": "(000-1)", "contact": "Pt", "contact_structure": "fcc", "contact_space_group": "Fm-3m", "spin": "none, so any magnetic order is left out", "terminating_element": null, "segregated_element": null, "method": "Periodic cells of alternating semiconductor and contact, each with two interfaces and its own orientation of the contact, which takes the strain. The learned potential PET-MAD chose each cell's endings and arrangement. Our DFT code then relaxed all but the semiconductor's middle in r²SCAN (PAW, 480 eV). A barrier joins r²SCAN's Fermi level to the bulk's HSE06 band edges through the electrostatic potential in that middle, with spin–orbit coupling in the valence edge. It is the named face's, and the interface energy is the mean of that face's and the opposite one's. The interface energy is against the bulk semiconductor and the strained contact, whose strain energy is the learned potential's, at the chemical potentials given, and against the pure element for any added atoms. A relaxation has settled once its forces are under 0.12 eV/Å and the next step promises under 0.03 eV, or once they are under 0.35 eV/Å and two steps have gained under 0.03 eV.", "check_against_measurements": {"summary": "This method failed its comparison with measurements on such contacts. Against published electron barriers of 28 contacts on ZnO and β-Ga₂O₃, it was 0.57 eV off (root mean square), and 0.28 eV too low on average. The difference between two contacts was 0.75 eV off, which is worse than the 0.25 eV of predicting none, as it makes barriers vary with the metal far more than measured ones do. Compounds and interface energies are unchecked. That comparison came before the search was made to favour stoichiometric faces, and a rerun of most of its cases was still worse than predicting none. The calculated gaps of ZnO and β-Ga₂O₃ are only 2.50 and 4.19 eV, against a measured 3.35 (as quoted in Allen's thesis, University of Canterbury, 2008) and 4.88 (as quoted by Mock et al., Physical Review B 96, 245205, 2017), so hole barriers are probably too low. So these values are this method's, and aren't known to be a real contact's.", "properties": {}}, "notes": ["on this polar face the barrier is rough, as the potential's slope in the semiconductor's middle is followed in a straight line to the face", "every interface is clean and at 0 K; the search lets the outer 3 to 4 Å of each crystal mix, which for a reactive metal can take up most or all of the contact, as that may be only 11 Å thick", "the search is short and can miss the lowest arrangement, and the barriers have no image lowering or band bending", "the k-mesh is shifted to leave out the zone's centre, so states at a band's very edge aren't sampled; a negative barrier means that the Fermi level lies in the band, and its size is rough", "VASP supplied the band edges' small steps from the k-mesh to the true extrema, and the spin–orbit shift", "the search could add or remove outer atoms, so the element that meets the contact needn't be the one that usually ends this face"], "caution": "Some of these results are doubtful; see the notes after them.", "electron_barrier_eV": 0.56, "hole_barrier_eV": 1.94, "hse06_band_gap_eV": 2.5, "interface_energy_J_per_m2": 1.4, "values_are": "means over the cells", "cells_without_a_result": 0, "barrier_standard_error_eV": 0.18, "barrier_standard_error_is": "from these cells' scatter", "chemical_potentials_against_the_elements_eV": {"Zn": -1.64, "O": -1.64, "Pt": 0.0}, "cells": [{"contact_face": "(111)", "contact_strains_percent": [0.7, 0.7], "area_angstrom2": 27.3, "formula": "O24Pt24Zn26", "electron_barrier_eV": 0.69, "hole_barrier_eV": 1.8, "interface_energy_J_per_m2": 1.3, "rough_electron_barrier_at_the_opposite_face_eV": 0.94, "k_mesh": [6, 6, 1], "largest_force_eV_per_angstrom": 0.017, "relaxation_settled": true, "thickest_mixed_layer_angstrom": 0.0, "contact_atoms": 24, "contact_atoms_over_3.6_angstrom_from_the_semiconductors": 17, "structure_from_the_learned_potential": {"lattice_angstrom": [[4.858, 2.805, 0.0], [-4.858, 2.805, 0.0], [0.023, -0.024, 36.566]], "species": ["Pt", "Pt", "Pt", "Pt", "Pt", "Pt", "Pt", "Pt", "Zn", "Zn", "Zn", "O", "O", "O", "Zn", "Zn", "Zn", "O", "O", "O", "Zn", "Zn", "Zn", "O", "O", "O", "Zn", "Zn", "Zn", "O", "O", "O", "Zn", "Zn", "Zn", "O", "O", "O", "Zn", "Zn", "Zn", "O", "O", "O", "Zn", "Zn", "Zn", "O", "O", "O", "Zn", "Zn", "Zn", "O", "O", "O", "Zn", "Zn", "Pt", "Pt", "Pt", "Pt", "Pt", "Pt", "Pt", "Pt", "Pt", "Pt", "Pt", "Pt", "Pt", "Pt", "Pt", "Pt"], "cartesian_positions_angstrom": [[-2.428, 1.421, -15.483], [2.434, 1.43, -15.483], [0.011, 2.825, -15.483], [0.005, 0.022, -15.452], [-1.609, 2.823, -13.222], [0.806, 1.43, -13.133], [3.248, 2.805, -13.131], [0.836, 4.233, -13.131], [1.623, 2.816, -10.867], [4.861, 2.817, -10.864], [-1.616, 2.816, -10.673], [1.606, 0.958, -10.119], [0.021, 3.761, -10.12], [3.241, 3.732, -10.118], [1.609, 0.95, -8.138], [0.013, 3.754, -8.139], [3.24, 3.734, -8.138], [-1.618, 2.813, -7.531], [1.621, 2.813, -7.503], [-4.857, 2.813, -7.504], [-1.619, 2.808, -5.55], [-0.0, 0.004, -5.528], [1.619, 2.809, -5.528], [1.623, 0.938, -4.906], [-1.619, 0.943, -4.905], [-0.003, 3.742, -4.905], [1.619, 0.935, -2.929], [-1.619, 0.935, -2.929], [0.0, 3.74, -2.929], [-1.619, 2.805, -2.296], [0.0, 0.0, -2.296], [1.619, 2.805, -2.296], [-1.619, 2.805, -0.316], [0.0, 0.0, -0.316], [1.619, 2.805, -0.316], [1.619, 0.935, 0.316], [-1.619, 0.935, 0.316], [0.0, 3.74, 0.316], [1.619, 0.935, 2.296], [-1.619, 0.935, 2.296], [0.0, 3.74, 2.296], [-1.619, 2.805, 2.929], [0.0, 0.0, 2.929], [1.619, 2.805, 2.929], [-1.621, 2.8, 4.904], [-0.001, -0.004, 4.904], [1.619, 2.8, 4.912], [1.619, 0.923, 5.53], [-1.614, 0.935, 5.531], [-0.008, 3.74, 5.529], [0.052, 3.7, 7.508], [1.62, 0.988, 7.51], [3.184, 3.702, 7.511], [1.618, 2.797, 8.109], [-0.001, 5.602, 8.132], [-1.62, 2.797, 8.136], [-4.851, 2.802, 10.006], [-1.611, 2.799, 10.012], [-3.233, 2.802, 11.968], [-0.802, 1.397, 11.967], [-0.801, 4.205, 11.968], [1.627, 2.802, 12.036], [-4.848, 2.802, 14.31], [-2.42, 4.206, 14.308], [-2.419, 1.398, 14.308], [0.013, 2.801, 14.308], [-1.605, 2.802, 16.546], [0.823, 1.399, 16.59], [0.824, 4.205, 16.59], [3.254, 2.801, 16.59], [-3.217, 2.805, 18.832], [-0.792, 1.399, 18.832], [-0.787, 4.202, 18.832], [1.64, 2.802, 18.837]]}, "structure_relaxed_in_r2scan": {"lattice_angstrom": [[4.858, 2.805, 0.0], [-4.858, 2.805, 0.0], [-0.068, -0.02, 36.526]], "species": ["Pt", "Pt", "Pt", "Pt", "Pt", "Pt", "Pt", "Pt", "Zn", "Zn", "Zn", "O", "O", "O", "Zn", "Zn", "Zn", "O", "O", "O", "Zn", "Zn", "Zn", "O", "O", "O", "Zn", "Zn", "Zn", "O", "O", "O", "Zn", "Zn", "Zn", "O", "O", "O", "Zn", "Zn", "Zn", "O", "O", "O", "Zn", "Zn", "Zn", "O", "O", "O", "Zn", "Zn", "Zn", "O", "O", "O", "Zn", "Zn", "Pt", "Pt", "Pt", "Pt", "Pt", "Pt", "Pt", "Pt", "Pt", "Pt", "Pt", "Pt", "Pt", "Pt", "Pt", "Pt"], "cartesian_positions_angstrom": [[-2.423, 1.412, -15.474], [2.435, 1.427, -15.474], [0.016, 2.821, -15.472], [0.011, 0.016, -15.445], [-1.625, 2.82, -13.216], [0.79, 1.424, -13.136], [3.228, 2.806, -13.14], [0.814, 4.232, -13.136], [1.616, 2.813, -10.896], [4.856, 2.813, -10.889], [-1.622, 2.813, -10.662], [1.597, 0.955, -10.115], [0.018, 3.759, -10.115], [3.237, 3.724, -10.116], [1.604, 0.95, -8.142], [0.015, 3.754, -8.142], [3.238, 3.728, -8.143], [-1.62, 2.81, -7.534], [1.619, 2.81, -7.497], [-4.859, 2.81, -7.498], [-1.62, 2.808, -5.552], [-0.0, 0.003, -5.525], [1.619, 2.808, -5.525], [1.623, 0.935, -4.905], [-1.62, 0.943, -4.905], [-0.005, 3.74, -4.905], [1.619, 0.935, -2.929], [-1.619, 0.935, -2.929], [0.0, 3.74, -2.929], [-1.619, 2.805, -2.296], [0.0, 0.0, -2.296], [1.619, 2.805, -2.296], [-1.619, 2.805, -0.316], [0.0, 0.0, -0.316], [1.619, 2.805, -0.316], [1.619, 0.935, 0.316], [-1.619, 0.935, 0.316], [0.0, 3.74, 0.316], [1.619, 0.935, 2.296], [-1.619, 0.935, 2.296], [0.0, 3.74, 2.296], [-1.619, 2.805, 2.929], [0.0, 0.0, 2.929], [1.619, 2.805, 2.929], [-1.617, 2.801, 4.903], [0.002, -0.003, 4.904], [1.622, 2.802, 4.911], [1.622, 0.924, 5.536], [-1.61, 0.936, 5.537], [-0.005, 3.74, 5.535], [0.06, 3.701, 7.51], [1.626, 0.993, 7.511], [3.188, 3.701, 7.514], [1.623, 2.798, 8.12], [0.006, 5.603, 8.146], [-1.614, 2.798, 8.151], [-4.836, 2.799, 10.017], [-1.599, 2.8, 10.022], [-3.214, 2.799, 11.973], [-0.78, 1.395, 11.965], [-0.78, 4.203, 11.965], [1.646, 2.799, 12.053], [-4.824, 2.799, 14.304], [-2.398, 4.203, 14.304], [-2.398, 1.396, 14.303], [0.031, 2.799, 14.305], [-1.6, 2.8, 16.527], [0.83, 1.397, 16.581], [0.832, 4.204, 16.58], [3.262, 2.798, 16.575], [-3.256, 2.803, 18.81], [-0.834, 1.4, 18.804], [-0.83, 4.198, 18.804], [1.6, 2.801, 18.807]]}}, {"contact_face": "(100)", "contact_strains_percent": [0.7, -3.1], "area_angstrom2": 45.4, "formula": "O45Pt42Zn49", "electron_barrier_eV": 0.2, "hole_barrier_eV": 2.29, "interface_energy_J_per_m2": 1.31, "rough_electron_barrier_at_the_opposite_face_eV": 1.26, "k_mesh": [6, 4, 1], "largest_force_eV_per_angstrom": 0.057, "relaxation_settled": true, "thickest_mixed_layer_angstrom": 0.0, "contact_atoms": 42, "contact_atoms_over_3.6_angstrom_from_the_semiconductors": 30, "structure_from_the_learned_potential": {"lattice_angstrom": [[4.858, 2.805, 0.0], [-6.478, 5.61, 0.0], [1.374, 1.435, 39.44]], "species": ["Pt", "Pt", "Pt", "Pt", "Pt", "Pt", "Pt", "Pt", "Pt", "Pt", "Pt", "Pt", "Zn", "Zn", "Zn", "Zn", "Zn", "O", "O", "O", "O", "O", "Zn", "Zn", "Zn", "Zn", "Zn", "O", "O", "O", "O", "O", "Zn", "Zn", "Zn", "Zn", "Zn", "O", "O", "O", "O", "O", "Zn", "Zn", "Zn", "Zn", "Zn", "O", "O", "O", "O", "O", "Zn", "Zn", "Zn", "Zn", "Zn", "O", "O", "O", "O", "O", "Zn", "Zn", "Zn", "Zn", "Zn", "O", "O", "O", "O", "O", "Zn", "Zn", "Zn", "Zn", "Zn", "O", "O", "O", "O", "O", "Zn", "Zn", "Zn", "Zn", "Zn", "O", "O", "O", "O", "O", "Zn", "Zn", "Zn", "Zn", "Zn", "O", "O", "O", "O", "O", "Zn", "Zn", "Zn", "Zn", "Pt", "Pt", "Pt", "Pt", "Pt", "Pt", "Pt", "Pt", "Pt", "Pt", "Pt", "Pt", "Pt", "Pt", "Pt", "Pt", "Pt", "Pt", "Pt", "Pt", "Pt", "Pt", "Pt", "Pt", "Pt", "Pt", "Pt", "Pt", "Pt", "Pt"], "cartesian_positions_angstrom": [[1.54, 2.76, -15.033], [0.197, 5.099, -15.038], [-3.584, 6.036, -15.03], [-2.235, 3.694, -15.026], [-1.159, 7.438, -15.02], [-0.897, 1.353, -15.011], [-4.147, 4.175, -13.035], [-1.697, 5.541, -13.035], [-0.371, 3.205, -13.043], [0.968, 0.883, -13.038], [2.036, 4.621, -12.999], [3.396, 2.26, -12.994], [1.631, 2.819, -10.919], [-3.245, 5.649, -10.86], [0.023, 5.596, -10.856], [-1.631, 2.818, -10.766], [-1.621, 8.408, -10.762], [1.63, 0.964, -10.124], [0.024, 3.746, -10.125], [-3.242, 3.768, -10.118], [-1.604, 6.54, -10.116], [3.234, 3.746, -10.106], [1.625, 0.949, -8.145], [0.01, 3.745, -8.146], [-3.243, 3.754, -8.142], [-1.615, 6.543, -8.141], [3.233, 3.743, -8.133], [-6.472, 5.615, -7.52], [-1.617, 2.816, -7.52], [0.005, 5.613, -7.51], [-3.239, 5.621, -7.509], [1.619, 2.811, -7.5], [-3.239, 5.613, -5.535], [-1.619, 2.809, -5.543], [0.001, 5.612, -5.535], [0.001, 0.003, -5.543], [1.619, 2.808, -5.528], [1.619, 0.937, -4.903], [-3.237, 3.743, -4.905], [-1.618, 6.55, -4.905], [3.241, 3.745, -4.906], [-0.001, 3.744, -4.903], [1.619, 0.935, -2.929], [-3.239, 3.74, -2.929], [-1.619, 6.545, -2.929], [3.239, 3.74, -2.929], [0.0, 3.74, -2.929], [-3.239, 5.61, -2.296], [-1.619, 2.805, -2.296], [0.0, 5.61, -2.296], [0.0, 0.0, -2.296], [1.619, 2.805, -2.296], [-3.239, 5.61, -0.316], [-1.619, 2.805, -0.316], [0.0, 5.61, -0.316], [0.0, 0.0, -0.316], [1.619, 2.805, -0.316], [1.619, 0.935, 0.316], [-3.239, 3.74, 0.316], [-1.619, 6.545, 0.316], [3.239, 3.74, 0.316], [0.0, 3.74, 0.316], [1.619, 0.935, 2.296], [-3.239, 3.74, 2.296], [-1.619, 6.545, 2.296], [3.239, 3.74, 2.296], [0.0, 3.74, 2.296], [-3.239, 5.61, 2.929], [-1.619, 2.805, 2.929], [0.0, 5.61, 2.929], [0.0, 0.0, 2.929], [1.619, 2.805, 2.929], [-3.257, 5.62, 4.9], [-1.619, 2.783, 4.9], [-0.005, 5.606, 4.904], [-0.004, 0.014, 4.903], [1.629, 2.793, 4.904], [1.608, 0.936, 5.58], [-3.232, 3.744, 5.501], [-1.628, 6.553, 5.512], [3.234, 3.729, 5.58], [0.003, 3.727, 5.513], [-3.196, 3.762, 7.462], [-1.638, 6.571, 7.474], [0.014, 3.708, 7.474], [1.582, 0.934, 7.566], [3.221, 3.705, 7.566], [0.014, 5.617, 7.994], [-1.61, 2.797, 8.129], [-3.24, 5.62, 8.129], [1.591, 2.8, 8.232], [-1.637, 8.39, 8.234], [0.054, 5.637, 9.911], [-3.192, 5.648, 10.092], [-1.559, 2.823, 10.093], [1.514, 2.842, 10.231], [-1.638, 8.302, 10.233], [-3.227, 3.745, 10.653], [-0.072, 3.876, 10.8], [-4.859, 6.524, 10.746], [3.222, 3.747, 10.749], [-1.536, 6.41, 10.802], [-0.874, 5.114, 12.378], [-3.297, 3.717, 12.576], [3.049, 4.011, 12.639], [-4.723, 6.263, 12.64], [-1.362, 3.258, 14.23], [1.026, 4.635, 14.232], [-0.338, 7.002, 14.233], [-2.726, 5.621, 14.233], [-0.03, 0.928, 14.413], [2.399, 2.33, 14.415], [-0.846, 5.132, 16.291], [-3.276, 3.728, 16.319], [2.924, 4.218, 16.357], [0.497, 2.812, 16.352], [-2.183, 7.455, 16.352], [-4.609, 6.048, 16.358], [-1.384, 3.268, 18.347], [-2.729, 5.601, 18.348], [2.396, 2.331, 18.381], [1.041, 4.669, 18.348], [-0.306, 7.003, 18.349], [-0.034, 0.929, 18.381], [-0.842, 5.139, 20.368], [-2.187, 7.473, 20.384], [2.935, 4.204, 20.388], [-3.27, 3.738, 20.365], [-4.62, 6.075, 20.384], [0.502, 2.806, 20.38], [-0.302, 7.012, 22.392], [-0.035, 0.933, 22.408], [-1.384, 3.27, 22.397], [-2.73, 5.608, 22.392], [2.388, 2.331, 22.399], [1.038, 4.67, 22.388]]}, "structure_relaxed_in_r2scan": {"lattice_angstrom": [[4.858, 2.805, 0.0], [-6.478, 5.61, 0.0], [1.391, 1.445, 39.403]], "species": ["Pt", "Pt", "Pt", "Pt", "Pt", "Pt", "Pt", "Pt", "Pt", "Pt", "Pt", "Pt", "Zn", "Zn", "Zn", "Zn", "Zn", "O", "O", "O", "O", "O", "Zn", "Zn", "Zn", "Zn", "Zn", "O", "O", "O", "O", "O", "Zn", "Zn", "Zn", "Zn", "Zn", "O", "O", "O", "O", "O", "Zn", "Zn", "Zn", "Zn", "Zn", "O", "O", "O", "O", "O", "Zn", "Zn", "Zn", "Zn", "Zn", "O", "O", "O", "O", "O", "Zn", "Zn", "Zn", "Zn", "Zn", "O", "O", "O", "O", "O", "Zn", "Zn", "Zn", "Zn", "Zn", "O", "O", "O", "O", "O", "Zn", "Zn", "Zn", "Zn", "Zn", "O", "O", "O", "O", "O", "Zn", "Zn", "Zn", "Zn", "Zn", "O", "O", "O", "O", "O", "Zn", "Zn", "Zn", "Zn", "Pt", "Pt", "Pt", "Pt", "Pt", "Pt", "Pt", "Pt", "Pt", "Pt", "Pt", "Pt", "Pt", "Pt", "Pt", "Pt", "Pt", "Pt", "Pt", "Pt", "Pt", "Pt", "Pt", "Pt", "Pt", "Pt", "Pt", "Pt", "Pt", "Pt"], "cartesian_positions_angstrom": [[1.53, 2.75, -15.051], [0.185, 5.094, -15.051], [-3.591, 6.024, -15.048], [-2.244, 3.681, -15.041], [-1.172, 7.433, -15.039], [-0.909, 1.342, -15.026], [-4.141, 4.17, -13.053], [-1.697, 5.545, -13.053], [-0.368, 3.21, -13.061], [0.976, 0.882, -13.057], [2.038, 4.617, -13.016], [3.396, 2.26, -13.011], [1.641, 2.82, -10.924], [-3.236, 5.636, -10.866], [0.02, 5.606, -10.864], [-1.63, 2.809, -10.78], [-1.628, 8.413, -10.778], [1.634, 0.957, -10.124], [0.024, 3.747, -10.125], [-3.235, 3.762, -10.104], [-1.603, 6.545, -10.105], [3.238, 3.746, -10.085], [1.624, 0.948, -8.156], [0.01, 3.743, -8.158], [-3.243, 3.752, -8.144], [-1.615, 6.541, -8.144], [3.234, 3.741, -8.129], [-6.47, 5.613, -7.51], [-1.616, 2.816, -7.51], [0.005, 5.609, -7.502], [-3.24, 5.62, -7.502], [1.617, 2.807, -7.494], [-3.239, 5.613, -5.535], [-1.618, 2.809, -5.541], [0.001, 5.611, -5.536], [0.002, 0.002, -5.541], [1.618, 2.807, -5.529], [1.619, 0.936, -4.896], [-3.238, 3.742, -4.898], [-1.618, 6.548, -4.898], [3.241, 3.744, -4.9], [-0.001, 3.743, -4.896], [1.619, 0.935, -2.929], [-3.239, 3.74, -2.929], [-1.619, 6.545, -2.929], [3.239, 3.74, -2.929], [0.0, 3.74, -2.929], [-3.239, 5.61, -2.296], [-1.619, 2.805, -2.296], [0.0, 5.61, -2.296], [0.0, 0.0, -2.296], [1.619, 2.805, -2.296], [-3.239, 5.61, -0.316], [-1.619, 2.805, -0.316], [0.0, 5.61, -0.316], [0.0, 0.0, -0.316], [1.619, 2.805, -0.316], [1.619, 0.935, 0.316], [-3.239, 3.74, 0.316], [-1.619, 6.545, 0.316], [3.239, 3.74, 0.316], [0.0, 3.74, 0.316], [1.619, 0.935, 2.296], [-3.239, 3.74, 2.296], [-1.619, 6.545, 2.296], [3.239, 3.74, 2.296], [0.0, 3.74, 2.296], [-3.239, 5.61, 2.929], [-1.619, 2.805, 2.929], [0.0, 5.61, 2.929], [0.0, 0.0, 2.929], [1.619, 2.805, 2.929], [-3.257, 5.622, 4.9], [-1.618, 2.783, 4.9], [-0.005, 5.607, 4.904], [-0.004, 0.015, 4.903], [1.63, 2.794, 4.903], [1.607, 0.936, 5.581], [-3.231, 3.745, 5.498], [-1.629, 6.555, 5.513], [3.234, 3.728, 5.581], [0.004, 3.727, 5.513], [-3.196, 3.764, 7.458], [-1.638, 6.574, 7.477], [0.016, 3.709, 7.476], [1.58, 0.937, 7.57], [3.221, 3.705, 7.57], [0.015, 5.618, 7.989], [-1.612, 2.799, 8.126], [-3.24, 5.619, 8.126], [1.591, 2.802, 8.237], [-1.636, 8.392, 8.238], [0.06, 5.644, 9.908], [-3.189, 5.652, 10.093], [-1.559, 2.83, 10.094], [1.51, 2.847, 10.248], [-1.639, 8.301, 10.25], [-3.226, 3.749, 10.664], [-0.075, 3.886, 10.789], [-4.857, 6.526, 10.754], [3.221, 3.752, 10.754], [-1.531, 6.409, 10.789], [-0.87, 5.116, 12.399], [-3.295, 3.716, 12.599], [3.052, 4.011, 12.652], [-4.721, 6.261, 12.654], [-1.36, 3.254, 14.232], [1.023, 4.627, 14.233], [-0.344, 7.002, 14.234], [-2.724, 5.626, 14.232], [-0.031, 0.926, 14.42], [2.399, 2.33, 14.422], [-0.847, 5.131, 16.293], [-3.277, 3.728, 16.314], [2.919, 4.22, 16.361], [0.49, 2.818, 16.359], [-2.178, 7.448, 16.359], [-4.606, 6.046, 16.362], [-1.389, 3.269, 18.352], [-2.724, 5.6, 18.354], [2.395, 2.33, 18.368], [1.037, 4.669, 18.354], [-0.3, 7.0, 18.354], [-0.035, 0.928, 18.369], [-0.844, 5.135, 20.356], [-2.19, 7.47, 20.364], [2.933, 4.198, 20.368], [-3.272, 3.733, 20.354], [-4.622, 6.072, 20.363], [0.499, 2.8, 20.359], [-0.304, 7.007, 22.357], [-0.039, 0.929, 22.364], [-1.388, 3.266, 22.362], [-2.734, 5.601, 22.358], [2.386, 2.328, 22.36], [1.039, 4.668, 22.355]]}}, {"contact_face": "(110)", "contact_strains_percent": [2.8, 0.7], "area_angstrom2": 45.4, "formula": "O45Pt35Zn46", "electron_barrier_eV": 0.79, "hole_barrier_eV": 1.71, "interface_energy_J_per_m2": 1.58, "rough_electron_barrier_at_the_opposite_face_eV": 0.79, "k_mesh": [6, 4, 1], "largest_force_eV_per_angstrom": 0.085, "relaxation_settled": true, "thickest_mixed_layer_angstrom": 0.0, "contact_atoms": 35, "contact_atoms_over_3.6_angstrom_from_the_semiconductors": 20, "structure_from_the_learned_potential": {"lattice_angstrom": [[4.858, 2.805, 0.0], [-6.478, 5.61, 0.0], [-2.624, -0.132, 36.242]], "species": ["Pt", "Pt", "Pt", "Pt", "Pt", "Pt", "Pt", "Pt", "Pt", "Pt", "Pt", "Pt", "Zn", "Zn", "Zn", "Zn", "Zn", "O", "O", "O", "O", "O", "Zn", "Zn", "Zn", "Zn", "Zn", "O", "O", "O", "O", "O", "Zn", "Zn", "Zn", "Zn", "Zn", "O", "O", "O", "O", "O", "Zn", "Zn", "Zn", "Zn", "Zn", "O", "O", "O", "O", "O", "Zn", "Zn", "Zn", "Zn", "Zn", "O", "O", "O", "O", "O", "Zn", "Zn", "Zn", "Zn", "Zn", "O", "O", "O", "O", "O", "Zn", "Zn", "Zn", "Zn", "Zn", "O", "O", "O", "O", "O", "Zn", "Zn", "Zn", "Zn", "Zn", "O", "O", "O", "O", "O", "Zn", "Zn", "Zn", "Zn", "Zn", "O", "O", "O", "O", "O", "Zn", "Pt", "Pt", "Pt", "Pt", "Pt", "Pt", "Pt", "Pt", "Pt", "Pt", "Pt", "Pt", "Pt", "Pt", "Pt", "Pt", "Pt", "Pt", "Pt", "Pt", "Pt", "Pt", "Pt"], "cartesian_positions_angstrom": [[0.558, 1.721, -15.5], [-1.471, 5.236, -15.506], [2.985, 3.127, -15.474], [-3.902, 3.836, -15.472], [0.791, 4.197, -14.05], [-1.636, 2.793, -14.001], [-3.672, 6.318, -13.996], [-1.224, 7.693, -13.994], [0.57, 1.766, -12.813], [-1.427, 5.225, -12.827], [3.035, 3.149, -12.818], [-3.849, 3.86, -12.819], [-1.574, 2.837, -11.001], [-3.204, 5.618, -10.853], [-6.462, 5.647, -10.844], [1.618, 2.801, -10.649], [-0.012, 5.62, -10.653], [3.239, 3.81, -10.116], [-3.186, 3.718, -10.122], [-4.813, 6.495, -10.108], [-1.648, 6.618, -10.109], [-0.02, 3.737, -10.11], [3.246, 3.765, -8.13], [-3.219, 3.742, -8.134], [-4.849, 6.529, -8.121], [-1.633, 6.568, -8.122], [-0.015, 3.737, -8.121], [-0.0, 5.623, -7.535], [1.625, 2.807, -7.534], [-0.004, 0.018, -7.505], [-3.23, 5.605, -7.505], [-1.62, 2.812, -7.488], [-3.237, 5.611, -5.523], [-1.62, 2.808, -5.511], [0.0, 5.614, -5.544], [-0.001, 0.005, -5.523], [1.62, 2.807, -5.543], [1.621, 0.942, -4.911], [-3.243, 3.742, -4.907], [-1.616, 6.547, -4.911], [3.236, 3.74, -4.908], [0.005, 3.746, -4.912], [1.619, 0.935, -2.929], [-3.239, 3.74, -2.929], [-1.619, 6.545, -2.929], [3.239, 3.74, -2.929], [0.0, 3.74, -2.929], [-3.239, 5.61, -2.296], [-1.619, 2.805, -2.296], [0.0, 5.61, -2.296], [0.0, 0.0, -2.296], [1.619, 2.805, -2.296], [-3.239, 5.61, -0.316], [-1.619, 2.805, -0.316], [0.0, 5.61, -0.316], [0.0, 0.0, -0.316], [1.619, 2.805, -0.316], [1.619, 0.935, 0.316], [-3.239, 3.74, 0.316], [-1.619, 6.545, 0.316], [3.239, 3.74, 0.316], [0.0, 3.74, 0.316], [1.619, 0.935, 2.296], [-3.239, 3.74, 2.296], [-1.619, 6.545, 2.296], [3.239, 3.74, 2.296], [0.0, 3.74, 2.296], [-3.239, 5.61, 2.929], [-1.619, 2.805, 2.929], [0.0, 5.61, 2.929], [0.0, 0.0, 2.929], [1.619, 2.805, 2.929], [-3.238, 5.607, 4.914], [-1.607, 2.793, 4.91], [-0.005, 5.588, 4.902], [-0.019, 0.003, 4.902], [1.617, 2.818, 4.91], [1.607, 0.94, 5.5], [-3.239, 3.724, 5.501], [-1.609, 6.549, 5.516], [3.232, 3.739, 5.574], [-0.002, 3.732, 5.574], [1.578, 0.944, 7.464], [-3.248, 3.692, 7.465], [-1.563, 6.572, 7.489], [3.216, 3.739, 7.566], [-0.007, 3.713, 7.566], [-3.23, 5.611, 7.943], [-0.006, 0.008, 8.171], [0.008, 5.593, 8.172], [-1.65, 2.813, 8.194], [1.615, 2.768, 8.195], [-3.199, 5.625, 9.85], [-1.735, 2.91, 10.187], [1.661, 2.64, 10.188], [0.003, 0.06, 10.172], [0.06, 5.57, 10.175], [-1.626, 6.534, 10.578], [0.02, 3.669, 10.671], [3.196, 3.781, 10.668], [-3.332, 3.897, 10.775], [-4.762, 6.374, 10.776], [-4.112, 5.1, 12.333], [-1.668, 6.51, 12.645], [2.829, 4.347, 12.678], [0.325, 3.073, 12.681], [0.543, 5.497, 13.816], [0.176, 0.519, 13.816], [-1.91, 4.08, 13.825], [2.583, 1.908, 13.823], [-4.115, 5.1, 15.128], [-1.685, 6.501, 15.208], [2.722, 4.467, 15.267], [0.375, 2.922, 15.267], [0.146, 0.516, 16.643], [-1.897, 4.066, 16.642], [2.577, 1.926, 16.642], [0.525, 5.466, 16.645], [0.346, 2.987, 18.025], [-1.681, 6.499, 18.017], [2.767, 4.4, 18.008], [-4.113, 5.1, 18.02], [0.548, 5.445, 19.383], [0.144, 0.536, 19.376], [-1.878, 4.044, 19.363], [2.574, 1.946, 19.374]]}, "structure_relaxed_in_r2scan": {"lattice_angstrom": [[4.858, 2.805, 0.0], [-6.478, 5.61, 0.0], [-2.639, -0.136, 36.238]], "species": ["Pt", "Pt", "Pt", "Pt", "Pt", "Pt", "Pt", "Pt", "Pt", "Pt", "Pt", "Pt", "Zn", "Zn", "Zn", "Zn", "Zn", "O", "O", "O", "O", "O", "Zn", "Zn", "Zn", "Zn", "Zn", "O", "O", "O", "O", "O", "Zn", "Zn", "Zn", "Zn", "Zn", "O", "O", "O", "O", "O", "Zn", "Zn", "Zn", "Zn", "Zn", "O", "O", "O", "O", "O", "Zn", "Zn", "Zn", "Zn", "Zn", "O", "O", "O", "O", "O", "Zn", "Zn", "Zn", "Zn", "Zn", "O", "O", "O", "O", "O", "Zn", "Zn", "Zn", "Zn", "Zn", "O", "O", "O", "O", "O", "Zn", "Zn", "Zn", "Zn", "Zn", "O", "O", "O", "O", "O", "Zn", "Zn", "Zn", "Zn", "Zn", "O", "O", "O", "O", "O", "Zn", "Pt", "Pt", "Pt", "Pt", "Pt", "Pt", "Pt", "Pt", "Pt", "Pt", "Pt", "Pt", "Pt", "Pt", "Pt", "Pt", "Pt", "Pt", "Pt", "Pt", "Pt", "Pt", "Pt"], "cartesian_positions_angstrom": [[0.554, 1.732, -15.525], [-1.468, 5.234, -15.542], [2.99, 3.124, -15.512], [-3.899, 3.839, -15.518], [0.78, 4.192, -14.046], [-1.65, 2.788, -13.984], [-3.69, 6.317, -14.017], [-1.241, 7.693, -14.02], [0.553, 1.757, -12.832], [-1.449, 5.233, -12.862], [3.013, 3.131, -12.852], [-3.881, 3.857, -12.871], [-1.558, 2.83, -10.996], [-3.192, 5.598, -10.863], [-6.467, 5.665, -10.852], [1.627, 2.79, -10.679], [-0.006, 5.625, -10.693], [3.237, 3.811, -10.097], [-3.173, 3.704, -10.117], [-4.793, 6.48, -10.096], [-1.639, 6.628, -10.11], [-0.002, 3.745, -10.099], [3.245, 3.764, -8.132], [-3.214, 3.736, -8.147], [-4.844, 6.523, -8.128], [-1.63, 6.568, -8.138], [-0.011, 3.736, -8.129], [0.001, 5.622, -7.526], [1.625, 2.8, -7.521], [-0.002, 0.015, -7.494], [-3.223, 5.6, -7.496], [-1.615, 2.811, -7.474], [-3.235, 5.609, -5.526], [-1.618, 2.808, -5.51], [0.001, 5.613, -5.548], [0.001, 0.003, -5.524], [1.62, 2.806, -5.543], [1.623, 0.939, -4.903], [-3.244, 3.74, -4.899], [-1.615, 6.546, -4.902], [3.236, 3.738, -4.899], [0.007, 3.746, -4.904], [1.619, 0.935, -2.929], [-3.239, 3.74, -2.929], [-1.619, 6.545, -2.929], [3.239, 3.74, -2.929], [0.0, 3.74, -2.929], [-3.239, 5.61, -2.296], [-1.619, 2.805, -2.296], [0.0, 5.61, -2.296], [0.0, 0.0, -2.296], [1.619, 2.805, -2.296], [-3.239, 5.61, -0.316], [-1.619, 2.805, -0.316], [0.0, 5.61, -0.316], [0.0, 0.0, -0.316], [1.619, 2.805, -0.316], [1.619, 0.935, 0.316], [-3.239, 3.74, 0.316], [-1.619, 6.545, 0.316], [3.239, 3.74, 0.316], [0.0, 3.74, 0.316], [1.619, 0.935, 2.296], [-3.239, 3.74, 2.296], [-1.619, 6.545, 2.296], [3.239, 3.74, 2.296], [0.0, 3.74, 2.296], [-3.239, 5.61, 2.929], [-1.619, 2.805, 2.929], [0.0, 5.61, 2.929], [0.0, 0.0, 2.929], [1.619, 2.805, 2.929], [-3.239, 5.607, 4.915], [-1.608, 2.794, 4.91], [-0.004, 5.588, 4.901], [-0.019, 0.005, 4.901], [1.617, 2.817, 4.91], [1.606, 0.94, 5.498], [-3.24, 3.723, 5.498], [-1.608, 6.549, 5.51], [3.231, 3.739, 5.57], [-0.002, 3.73, 5.57], [1.58, 0.942, 7.465], [-3.249, 3.694, 7.466], [-1.566, 6.57, 7.483], [3.214, 3.741, 7.565], [-0.007, 3.711, 7.565], [-3.229, 5.61, 7.94], [-0.009, 0.006, 8.159], [0.005, 5.591, 8.162], [-1.651, 2.814, 8.184], [1.615, 2.766, 8.186], [-3.196, 5.627, 9.852], [-1.737, 2.91, 10.187], [1.659, 2.64, 10.189], [0.004, 0.058, 10.169], [0.057, 5.575, 10.172], [-1.628, 6.534, 10.599], [0.016, 3.669, 10.67], [3.193, 3.78, 10.666], [-3.333, 3.896, 10.749], [-4.765, 6.374, 10.749], [-4.112, 5.101, 12.368], [-1.672, 6.509, 12.682], [2.839, 4.347, 12.682], [0.329, 3.083, 12.681], [0.55, 5.51, 13.832], [0.196, 0.522, 13.834], [-1.915, 4.084, 13.846], [2.586, 1.905, 13.846], [-4.114, 5.101, 15.193], [-1.683, 6.501, 15.255], [2.728, 4.461, 15.282], [0.376, 2.937, 15.285], [0.142, 0.521, 16.641], [-1.894, 4.063, 16.646], [2.578, 1.934, 16.65], [0.526, 5.457, 16.65], [0.341, 2.991, 18.015], [-1.683, 6.498, 18.017], [2.77, 4.398, 17.997], [-4.113, 5.096, 17.997], [0.539, 5.441, 19.402], [0.142, 0.539, 19.38], [-1.883, 4.04, 19.373], [2.574, 1.948, 19.383]]}}], "notes_on_the_results": {"known_limit": "This design's search didn't favour stoichiometric faces.", "notes": ["the chemical potentials given are in the middle of the range that the two crystals allow; the search could add or remove atoms at those, as if from a reservoir, and the interface energy includes what that gained; had the two crystals been their only source, with pure elements left over, the same cells would give about 2.2 J/m², or less if those elements reacted in turn", "at electron barriers under 0.37 eV the Fermi level is inside r²SCAN's own conduction band, whose electrons may hold the barrier up"]}, "run_times": ["structure search with the learned potential PET-MAD, 3 runs (74 to 136 atoms): 294 to 463 s each on 16 vCPUs (AMD EPYC, Intel Xeon).", "r²SCAN relaxation in our DFT code, 3 runs (74 to 136 atoms): 93 to 171 s each on 16 vCPUs (AMD EPYC).", "r²SCAN single point in our DFT code (74 atoms): 197 s on 16 vCPUs (AMD EPYC).", "r²SCAN single point in our DFT code, 2 runs (126 to 136 atoms): 219 to 453 s each on 16 vCPUs (AMD EPYC, Intel Xeon)."]}